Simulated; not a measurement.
{"formula": "TlCl", "space_group": "Pm-3m", "property": "the elastic constants, and the bulk, shear and Young's moduli, in a hybrid", "method": {"name": "small strains in a hybrid, starting from the crystal as relaxed in PBE0", "program": "dft", "run_in": "PBE0", "as_run": ["The DFT code strained the relaxed crystal in PBE0. Its stresses are corrected for a coarse k-mesh by runs of r²SCAN."], "in_general": "The crystal is strained slightly along each independent direction, in the hybrid that relaxed it and its own magnetic order. Each cell's atoms are relaxed on a coarse k-mesh, and r²SCAN's change of stress on a fine one corrects for that, except in a magnetic or correlated insulator, or where a strain nearly closes r²SCAN's gap. The moduli are Hill's means at 0 K. The DFT code relaxes the crystal and each strained cell's atoms, and gives the stresses. Our own scripts combine them and fit the constants."}, "notes": ["The DFT code strained the relaxed crystal in PBE0. Its stresses are corrected for a coarse k-mesh by runs of r²SCAN."], "structure": {"cell": {"a": 3.875}, "sites": [["Tl", "1a", 0, 0, 0], ["Cl", "1b", 0.5, 0.5, 0.5]], "relaxed_in": "PBE0", "starting_structure": "a measured one from the Crystallography Open Database"}, "values": {"bulk_modulus_in_GPa": 24, "shear_modulus_in_GPa": 9, "Young's_modulus_in_GPa": 24}, "notes_on_the_results": {"notes": ["Elastic constants in GPa (atoms relaxed under strains of about 1%): C₁₁ = 42.6, C₁₂ = 14.2, C₄₄ = 6.4.", "A polycrystal, by Hill's mean: bulk modulus 23.7 GPa, shear modulus 8.9 GPa, Young's modulus 23.7 GPa, Poisson's ratio 0.33.", "Held at the hybrid's lattice and not its own, and with its atoms relaxed, r²SCAN gives a bulk modulus of 24.3 GPa and a shear modulus of 9.7 GPa."]}, "run_times": {"this_calculation": ["r²SCAN relaxation in a fixed cell for the elastic constants, 3 runs (2 atoms, 500 k-points, 1 step): 3 to 7 s each on 4 vCPUs (AMD EPYC), summing to 16 s.", "PBE0 relaxation in a fixed cell for the elastic constants, 2 runs (2 atoms, 5×5×5 k-mesh, 1 step): 5 to 12 s each on 16 vCPUs (AMD EPYC).", "r²SCAN single point for the elastic constants, 4 runs (2 atoms): from 1 s (5×5×5 k-mesh) to 3 s (500 k-points) on 4 vCPUs (AMD EPYC), summing to 8 s.", "Together these used 6.1 vCPU-minutes."]}}